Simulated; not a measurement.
{"material": "amorphous Sn₅₉In₂₇Ga₁₄ oxide", "nominal_atomic_percent": {"Ga": 5.01, "In": 9.66, "O": 64.22, "Sn": 21.11}, "how_its_cells_were_made": "The learned potential PET-MAD-S 1.6 cooled 6 melts of about 100 atoms (starting temperature 3400 to 3700 K) at 75 to 81 K/ps, with its pressure corrected to DFT's, to 45% of their starting temperature, and then to 300 K in a few ps. VASP, in r²SCAN+rVV10 without spin, then relaxed each glass's atoms and volume at 0 K. Springs kept the hot anions from pairing. So fast a quench leaves more disorder than a real glass has, and the composition may really crystallise or unmix.", "cell": "Number 3 of 6. One cell's values scatter about the glass's.", "atoms_in_the_cell": {"Ga": 5, "In": 11, "O": 66, "Sn": 21}, "structure": {"method": "A learned potential's quench, last relaxed in r²SCAN+rVV10 by our DFT code.", "cubic_cell_side_angstrom": 10.895, "positions_angstrom": {"Ga": [[4.1, 4.41, 3.96], [4.66, 9.63, 5.1], [3.71, 7.63, 0.06], [1.18, 9.46, 10.03], [6.99, 3.03, 8.95]], "In": [[8.07, 0.67, 3.65], [10.32, 6.16, 0.49], [2.58, 1.71, 3.66], [8.7, 8.6, 1.96], [10.81, 3.75, 3.24], [10.76, 0.54, 1.71], [5.58, 7.44, 2.69], [1.44, 6.69, 2.89], [5.29, 2.07, 1.82], [1.3, 3.29, 6.19], [6.07, 5.47, 6.96]], "O": [[3.3, 6.19, 4.03], [2.42, 10.16, 8.85], [4.21, 6.5, 6.87], [1.08, 5.1, 1.58], [7.25, 2.15, 10.61], [6.8, 8.84, 0.5], [6.35, 1.8, 7.62], [8.06, 0.08, 9.24], [3.35, 9.03, 6.37], [10.28, 1.76, 10.87], [1.18, 2.41, 2.09], [8.92, 7.56, 10.34], [7.78, 10.46, 5.42], [8.15, 9.02, 7.48], [3.64, 1.47, 8.13], [1.51, 10.67, 3.38], [5.24, 0.25, 5.85], [5.15, 6.73, 0.69], [2.61, 7.81, 1.54], [9.03, 10.35, 0.88], [4.9, 4.08, 5.88], [10.5, 7.53, 2.0], [2.5, 1.49, 5.75], [10.58, 10.15, 9.12], [8.85, 4.52, 4.39], [1.59, 8.18, 4.35], [10.62, 2.47, 4.97], [9.76, 8.08, 5.11], [8.99, 3.05, 9.13], [9.41, 4.55, 1.63], [9.59, 6.72, 7.67], [3.84, 9.51, 0.14], [0.05, 5.16, 9.64], [7.62, 6.58, 1.7], [3.96, 3.86, 2.0], [2.79, 4.95, 10.19], [8.98, 1.27, 7.1], [1.29, 10.23, 0.76], [3.01, 2.29, 10.53], [7.73, 6.45, 5.76], [5.78, 5.53, 3.6], [5.41, 4.06, 8.82], [0.62, 7.74, 9.63], [9.74, 10.23, 3.36], [0.33, 5.58, 4.35], [2.27, 3.71, 4.33], [7.7, 4.15, 7.3], [5.82, 8.48, 6.01], [0.73, 1.79, 7.99], [6.73, 0.52, 2.13], [2.31, 4.32, 7.71], [7.35, 2.27, 4.92], [7.24, 8.49, 3.5], [10.25, 4.37, 6.79], [6.22, 7.03, 8.65], [0.51, 10.09, 6.48], [4.7, 2.45, 3.92], [9.37, 1.99, 2.52], [7.83, 5.13, 10.03], [4.33, 9.06, 3.38], [3.62, 0.76, 2.14], [5.43, 9.98, 8.51], [7.0, 3.38, 1.92], [5.36, 0.84, 10.85], [3.29, 7.46, 9.17], [1.25, 6.71, 6.93]], "Sn": [[4.77, 8.2, 7.82], [1.73, 6.07, 8.78], [8.71, 2.87, 0.78], [6.94, 6.91, 10.57], [2.9, 9.82, 2.0], [0.23, 9.59, 4.63], [1.92, 0.36, 7.23], [5.46, 2.19, 5.75], [3.56, 3.38, 8.94], [9.61, 8.44, 8.7], [2.32, 3.68, 0.91], [7.56, 4.96, 2.91], [9.24, 4.94, 8.57], [9.82, 6.11, 5.64], [4.05, 0.15, 9.65], [7.23, 10.89, 7.37], [2.71, 7.15, 5.68], [9.9, 1.22, 8.94], [8.91, 2.96, 5.95], [7.18, 10.81, 0.2], [7.76, 8.44, 5.45]]}}, "density": {"method": "The volume that VASP's r²SCAN+rVV10 gave after the learned potential's quench.", "known_error": "It was 4% from the measured density (root mean square) in 45 oxide glasses and dense films.", "g_per_cm3": 6.63}, "thermal_conductivity": {"method": "Calculated by the harmonic theory of Allen and Feldman, in r²SCAN+rVV10 without spin, by our plane-wave PAW DFT code. That relaxed the cell's atoms again at its volume, to 0.003 eV/Å, and found its force constants by perturbation theory, at 500 eV and Γ. They were interpolated to 4×4×4 wavevectors, with the long-ranged forces of the Born charges. A mode's diffusivity sums its couplings to the others by the heat flux, and we gave that sum's delta function a Gaussian's standard deviation of 1 meV, which is four spacings of the lower half of the modes. The modes have Bose–Einstein statistics, and the structure is frozen at every temperature. Anharmonicity, the long free paths of sound waves, any electrons' heat and a film's interfaces are left out.", "known_error": "It usually reads low, and it failed its check on films. For about 55 bulk oxide glasses at room temperature, it gave a median 0.8 of the measured value, and 0.65 to 1.1 for eight in ten. About a quarter of those were measured as diffusivities, which we multiplied by our own heat capacities. For 19 oxide and nitride films the median was 0.8 too, but that range was 0.5 to 1.6, and it predicted the changes between one laboratory's films no better than assuming none. In–Zn and In–Ga–Zn oxides read 0.45 to 0.75, and no oxide of Hf or Zr could be checked. Other temperatures are nearly unchecked, and the cold values can be much lower still, as Si₃N₄'s was at 100 K.", "at_300_k_w_per_m_k": 0.825, "along_x_y_and_z_at_300_k_w_per_m_k": [0.808, 0.81, 0.857], "by_temperature_w_per_m_k": {"100 K": 0.449, "150 K": 0.599, "200 K": 0.702, "250 K": 0.774, "300 K": 0.825, "400 K": 0.887, "500 K": 0.921, "600 K": 0.941}}, "dielectric_response": {"method": "Perturbation theory in r²SCAN+rVV10 by our DFT code, on a shifted 2×2×2 mesh, with the ions' part from the harmonic modes at Γ. One soft mode can dominate that part in a cell.", "known_error": "These weren't themselves checked against measurements. In 356 oxide cells both constants were a median 2% above those of a method in VASP, whose static constant erred by about 25% against measured oxides. That one was 1.6 to 1.8 times too high for five of nine films with much La or Zr, and only 0.4 to 0.6 of the four highest measured constants, those of Nb₂O₅, SrTa₂O₆, LaLuO₃ and a bismuth borate.", "electronic_dielectric_constant": 4.36, "static_dielectric_constant": 15.8, "mean_born_charges_e": {"Ga": 3.1, "In": 3.42, "O": -2.1, "Sn": 4.07}}, "run_times": ["r²SCAN+rVV10 relaxation, perturbation theory with a field and Allen–Feldman sums in our DFT code (103 atoms): 689 s on 16 vCPUs (AMD EPYC)."]}